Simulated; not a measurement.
{"step": "CH2NH2* → CH2* + NH2*", "face": "NiAl(100)", "about": "Part of a network of reactions for the thermal atomic layer deposition of NiAl on itself. The slab was cut from the crystal at rev-vdW-DF2's lattice (a = 2.881 Å), and is 8.6 Å thick, with its lowest 57% of atoms held and Al outermost. In rev-vdW-DF2 its surface energy is 26% above that of the lowest face that was tried, (110), at chemical potentials midway between those of the film's equilibria with its two neighbouring solids. In rev-vdW-DF2's tests of this slab with Cl, CO and an adatom, a finer k-mesh than the energies' moved an energy of adsorption by up to 0.02 eV (1.4%), a wider cell (where the site was the same) by 0.007 eV (0.4%), and more held layers by 0.03 eV (1.9%), where the percentages are of those energies' mean size.", "method": "Plane-wave PAW DFT in our DFT code. rev-vdW-DF2 made the structures and vibrations, from starts that learned potentials proposed, and r²SCAN+rVV10, optB88-vdW and RPBE are single points on those structures. optB88-vdW is close kin to rev-vdW-DF2, so their agreement shows little, and RPBE has no dispersion, so it binds large fragments too weakly. A star marks what is adsorbed. Each fragment is alone in its cell on a clean face, where a film that grows is crowded and rough. Energies are electronic, with no zero-point energy unless they say so. The slab is Al48Ni36, with its lowest 48 atoms held, in a cell of 1.00 nm² by 25 Å, with a dipole correction. Its k-mesh is 2×2 shifted for structures and 3×3 shifted for energies, which are extrapolated from a Gaussian smearing of 0.2 eV. Each energy had a search for lower electronic states. rev-vdW-DF2's also tested for a magnet, and the other methods have spin only where it found one. Wavenumbers are with the slab held still, so by the reduced mass the stretch of a bond to one of its atoms is too low, by up to about half where that atom is much the lighter. Reactants and products are each at their lowest found, and apart, from runs that aren't among those timed here. Atoms count as bonded within 1.22 times the sum of their covalent radii plus 0.1 Å, and hollows of different stacking aren't told apart.", "search": "The learned potential PET-MAD began 18 scans and 40 guesses with the bonds half made, and refined the lowest, which it also tried at 24 other places. Another learned potential climbed from 32 copies of the lowest tops. DFT tried 2 of the lowest paths, and a lower one may exist. Moves between sites and conformers are taken to be faster than the step. One calculator jumped between all these structures, which is the likely cause of any warning on its trajectory's energy.", "known_errors": ["Against 15 barriers of small molecules on Ru, Rh, Ir and NiAl, derived from measurements (three are those of functionals that match molecular beams, one of them RPBE), the mean absolute error was 0.41 eV (46% of the mean size) in rev-vdW-DF2, 0.50 (55%) in r²SCAN+rVV10, 0.35 (39%) in optB88-vdW and 0.16 (18%) in RPBE. On average rev-vdW-DF2 put the 7 from the gas 0.56 eV (77%) too low, the 5 splittings on the surface 0.29 eV (31%) too low and the 3 recombinations 0.28 eV (22%) too high. In rev-vdW-DF2, 29 differences between them of over 0.2 eV (0.87 on average) were 58% off, and 86% had the right sign. So rev-vdW-DF2 missed our pass mark (0.2 eV and 25%, with differences under 50% off and 85% right in sign). RPBE met it. Trends between faces are barely tested. No measured case had a halogen, a precursor or a large ligand, or was on Mo or a silicide.", "A random 162 steps were searched again on PET-MAD alone, about three times as hard and from another seed. In rev-vdW-DF2 its top was over 0.1 eV lower (about 14% of a typical barrier) in 24, and that much higher in 11. Only 10 of the lower ones were converged saddles that lead to the products, and those were at most 0.5 eV lower.", "As a test of the program alone, VASP made r²SCAN+rVV10 single points on the same structures for 1099 steps of smaller fragments without spin. Its barriers differed from our DFT code's by a mean 0.004 eV (0.6% of their mean size), and by at most 0.03."], "outcome": "The top is a saddle that was converged on DFT's forces, with a negative curvature along its mode. DFT relaxations from its two sides gave the structures before and after it. Those could stop at 0.05 eV/Å, so either may be a shelf and no true minimum.", "top_above_the_reactants_eV": {"rev-vdW-DF2": 1.3, "r²SCAN+rVV10": 1.42, "optB88-vdW": 1.2, "RPBE": 1.28, "range": "0.22 eV, 17% of their mean size (0.22 eV without RPBE)"}, "reaction_energy_eV": {"rev-vdW-DF2": -1.21, "r²SCAN+rVV10": -1.26, "optB88-vdW": -1.3, "RPBE": -1.19, "range": "0.11 eV, 9% of their mean size (0.09 eV without RPBE)", "signs": "agree"}, "rates": {"about": "By transition-state theory, at kT/h over the highest in free energy of the top and the two sides, with no tunnelling, diffusion or count of equivalent paths. Where two fragments meet, a constant is per site, and is to be multiplied by both coverages. The adsorbate's atoms vibrate harmonically on a rigid slab, with imaginary modes and those under 50 cm⁻¹ raised to that, which understates the entropy of what is loosely bound.", "°C": [200, 300, 400], "forward": {"rev-vdW-DF2_zero_point_change_to_the_top_eV": -0.18, "rev-vdW-DF2_prefactor_over_the_top_at_300_°C_per_s": "3.3e+13", "log10_rate_constant_per_s": {"rev-vdW-DF2": [1.4, 3.7, 5.3], "r²SCAN+rVV10": [0.2, 2.6, 4.4], "optB88-vdW": [2.4, 4.5, 6.0], "RPBE": [1.6, 3.8, 5.4], "range": [2.2, 1.9, 1.6], "range_without_RPBE": [2.2, 1.9, 1.6]}}, "backward": {"rev-vdW-DF2_zero_point_change_to_the_top_eV": -0.07, "rev-vdW-DF2_prefactor_over_the_top_at_300_°C_per_s": "4.9e+13", "log10_rate_constant_per_s": {"rev-vdW-DF2": [-12.3, -7.7, -4.4], "r²SCAN+rVV10": [-14.1, -9.2, -5.7], "optB88-vdW": [-12.4, -7.7, -4.5], "RPBE": [-12.0, -7.4, -4.2], "range": [2.1, 1.8, 1.5], "range_without_RPBE": [1.8, 1.5, 1.3]}}}, "in_rev-vdW-DF2": {"apart": {"CH2NH2*": "C to 1 Al; N to 1 Al", "CH2*": "C to 2 Al", "NH2*": "N to 2 Al"}, "along_the_path": {"before": {"eV_against_the_top_on_the_structures_mesh": -1.31, "parting_C1–N4_Å": 1.53, "bonded": "C to 1 Al; N to 1 Al"}, "top": {"eV_against_the_top_on_the_structures_mesh": 0.0, "parting_C1–N4_Å": 2.44, "bonded": "C to 1 Al; N to 1 Al"}, "after": {"eV_against_the_top_on_the_structures_mesh": -2.04, "parting_C1–N4_Å": 3.25, "bonded": "C to 2 Al; N to 2 Al"}}, "at_the_top": {"bonds_to_the_slab_Å": {"C1–Al(s)": [1.93], "N4–Al(s)": [1.89]}, "own_bonds_Å": {"C1–H2": 1.1, "C1–H3": 1.1, "N4–H5": 1.02, "N4–H6": 1.02}, "bader_charge_e": -1.32, "bader_charges_e": {"C1": -0.72, "H2": 0.02, "H3": 0.02, "N4": -1.34, "H5": 0.35, "H6": 0.35}, "work_function_eV": {"clean": 4.22, "with_it": 3.92}, "largest_move_of_a_slab_atom_Å": 0.19, "wavenumbers_cm-1": "313i 115 125 147 335 466 482 548 578 578 686 790 1324 1493 2978 3067 3367 3463", "structure_Å": "C1 0.00 0.00 1.96; H2 -0.71 0.58 2.57; H3 0.80 -0.43 2.57; N4 -1.35 -2.02 1.99; H5 -2.14 -1.70 2.56; H6 -0.76 -2.63 2.57; Al(s) -0.06 -0.09 0.03; Al(s) -1.65 -2.48 0.18"}}, "run_times": ["a search for a fragment's poses with the learned potential PET-MAD (90 atoms): 167 s on 16 vCPUs (AMD EPYC).", "a search for a step's saddles with the learned potential PET-MAD (90 atoms): 1,166 s on 16 vCPUs (AMD EPYC).", "rev-vdW-DF2 search for a saddle and its ends in our DFT code, with the learned potential PET-MAD choosing the steps (90 atoms): 502 s on 16 vCPUs (Intel Xeon).", "rev-vdW-DF2 relaxation of a slab in our DFT code (84 atoms): 53 s on 16 vCPUs (Intel Xeon).", "rev-vdW-DF2 single point on a slab in our DFT code, with a search for lower electronic states, 3 runs (84 to 90 atoms): 25 to 516 s each on 16 vCPUs (AMD EPYC, Intel Xeon).", "r²SCAN+rVV10 single point on a slab in our DFT code, with a search for lower electronic states, 2 runs (84 to 90 atoms): 198 to 214 s each on 16 vCPUs (Intel Xeon).", "optB88-vdW single point on a slab in our DFT code, with a search for lower electronic states, 2 runs (84 to 90 atoms): 37 to 92 s each on 16 vCPUs (AMD EPYC, Intel Xeon).", "RPBE single point on a slab in our DFT code, with a search for lower electronic states, 2 runs (84 to 90 atoms): 49 to 58 s each on 16 vCPUs (Intel Xeon).", "searches for saddles and their ends with a learned potential, and not DFT (90 atoms): 19 s on one shared H100.", "rev-vdW-DF2 force constants of an adsorbate by finite differences in our DFT code (90 atoms): 867 s on 16 vCPUs (AMD EPYC)."]}